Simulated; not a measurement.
{"film": "amorphous In₂O₃", "defect": "an added water molecule", "series": "Water molecules in amorphous In₂O₃, from site to site", "method": "Plane-wave PAW DFT in our DFT code, at the one k-point (¼, ¼, ¼) and at the film's own fixed lattice. r²SCAN found the structures, with the middle of a smooth cutoff at 330 eV in the searches and then at 540 eV. HSE06, DD-PBE0 and HISS are single points at those structures, at 510 eV. DD-PBE0 has 1/ε∞ = 0.243 of exact exchange, by the film's calculated ε∞, and HISS is a double range-separated hybrid. An even number of electrons was relaxed without spin, and then tested for a lower magnetic state in r²SCAN, but not in the hybrids. \"HSE06, relaxed\" is no single point, but has each structure converged again in HSE06. At each charge DFT relaxed starting structures about the site. Where a first round of those gave a form of the wanted sort, with an even number of electrons, a learned potential proposed more. The lowest form of that sort was taken, which needn't be the lowest in the cell. Where hops were searched, it then settled, step by step, into any lower minimum that it reaches with its charge kept, either over less than 0.2 eV or, if that minimum is no hop away, by a way no higher than its lowest hop. The film wasn't annealed about it. Only the neutral molecule was searched, whole or split into two hydroxyls. For those, each H in turn was also tried on every O within 6 Å of the chosen one, so they needn't be neighbours. The first starts lay within about 3.5 Å of the chosen O, and were followed wherever they relaxed to. No dispersion correction was added, which would lower a molecule's energy in the film. Its turning and rattling are treated as harmonic vibrations, which is crude in a wide void. A formation energy counts from the free molecule at rest. The edges are from a 2×2×2 mesh through Γ. Electrons that spread over more than a quarter of the atoms are the band's, and give no value. Atoms' charges and spins, lengths and harmonic wavenumbers are r²SCAN's, the last with all but the defect's own atoms held. A free energy adds the ideal gases, those atoms' modes and an O₂'s spin states, less the chosen O's three modes for each O of the film that those atoms include or replace, and no other change in the film's vibrations or edges. To see whether the glass itself had relaxed, each of r²SCAN's forms was undone and relaxed, which can miss a gain. A form one hop away wasn't, and may include one. It's the end of a hop that was recorded, and others may end lower. In, Ga and Zn count as bonded to O, F or N within 2.65, 2.35 and 2.5 Å, and to Cl within 0.35 more. Two anions are bonded within 2.1 Å, or 2.3 with Cl. A metal's count of O leaves out an added O₂. Its bond to O is broken or made if it passes that length by 0.15 Å on both sides. Coordinates are in Å from the middle of the defect's anions, or from the O that has most of a lone hole, as are a form's distances to the chosen site and to other forms. The film's change leaves out any atom that is added or taken out, with its bonds.", "film's_making": "The film is modelled by 7 cubic, periodic and stoichiometric cells of 180 atoms, with no surface and no hydrogen of their own. A learned potential cooled each from a melt, at 30 K/ps from 1,900 to 700 K, at no pressure. Most compositions were cooled more slowly, but those like this one then tend to crystallise. 5 more of this film's cells were dropped for beginning to crystallise. r²SCAN relaxed the cells to zero pressure, though a cube keeps a shear stress of about 1 GPa, and aged them: it put a vacancy (neutral, and +2) or a proton at each O, or a hydride beside each metal atom, relaxed, undid that and relaxed again, and kept any form that was over 0.04 eV lower with no O–O or metal–metal bond. A wider search can still find lower ones. A sputtered or ALD film isn't made so, and its structure may differ.", "known_errors": "At 30 sites of ten such defects in three compositions, r²SCAN's search was repeated with up to twice the starts and other random shakes. Of their 55 forms, 51 kept their energy within 0.05 eV. The other four differed by 0.3 to 0.5 eV (20 to 35% of r²SCAN's mean gap), two each way, so a search can miss a lower form. In cells four times as large, relaxed again in r²SCAN at the lower cutoff and with no new search, 55 formation energies moved by 0.13 eV, and 39 levels by 0.12 (root mean squares; both about 9% of that gap). Those of charged added O, of two holes and of two trapped electrons moved by up to 0.5. At the same structures, 16 r²SCAN levels differed in VASP by 0.04 eV, and 47 formation energies by 0.08 (root mean squares; 3 and 6% of that gap).", "lab_check": "No energy or level of this defect in an amorphous film was compared with a measurement, so those and their trends with composition are unchecked. In crystals, the enthalpies of making Zn(OH)₂, GaOOH and In(OH)₃ from their metals' oxides and water vapour were compared with measured ones, at 298 K and with r²SCAN's harmonic modes. HSE06's were 20% off (0.14 eV for each H₂O; a root mean square), within our bar of 0.2 eV, DD-PBE0's 19%, HISS's 18% and r²SCAN's 6%. HSE06's changes between metals were off by 97% of the measured changes (0.2 eV), which misses our bar of 50%, mostly as it binds GaOOH's water too weakly. The other hybrids' were about as far off, and r²SCAN's by 25%.", "cell": {"atoms": "In72 O108", "side_Å": 13.59, "film's_density_g/cm³": 6.77}, "site": "cell 7, site 117, an O that was chosen beside its cell's widest void", "cell's_gap_eV": {"r²SCAN": 1.05, "HSE06": 2.04, "DD-PBE0": 2.67, "HISS": 3.0, "HSE06, relaxed": 2.14}, "charges": [{"charge": "0", "starting_structures": "170", "it_is": "two hydroxyls", "its_anions": [{"atom": "O", "its_metals_(and_how_many_O_each_has)": "In at 2.20 Å (5 O), In at 2.23 Å (6 O)", "Bader_charge_e": -1.29}, {"atom": "O", "its_metals_(and_how_many_O_each_has)": "In at 2.20 Å (5 O), In at 2.35 Å (6 O), In at 2.42 Å (6 O)", "Bader_charge_e": -1.26}], "hydrogen": [{"nearest_O_Å": 0.969, "next_O_Å": 2.65, "between_those_O_Å": 3.48, "nearest_O's_metals": "In at 2.20 Å (5 O), In at 2.35 Å (6 O), In at 2.42 Å (6 O)", "other_H_Å": 5.425, "Bader_charge_e": 0.57}, {"nearest_O_Å": 0.992, "next_O_Å": 1.82, "between_those_O_Å": 2.76, "nearest_O's_metals": "In at 2.20 Å (5 O), In at 2.23 Å (6 O)", "other_H_Å": 5.425, "Bader_charge_e": 0.62}], "from_the_chosen_site_Å": 2.35, "film's_change": {"furthest_move": "O by 0.78 Å", "move_over_0.5_Å": "1 O", "bonds_broken": "1 In–O", "bonds_made": "1 In–O"}, "its_own_atoms'_wavenumbers_cm⁻¹": [3706, 3234, 1095, 908, 804, 643, 417, 394, 308, 289, 238, 199], "formation_energy_eV": {"r²SCAN": -1.63, "HSE06": -1.23, "DD-PBE0": -1.24, "HISS": -1.29, "HSE06, relaxed": -1.26}, "to_add_for_a_free_energy_eV": {"against": "0.01 bar of H₂O", "100 °C": 0.83}, "lowest_form_of_the_other_sort": {"it_is": "a whole molecule", "its_anions": [{"atom": "O", "its_metals_(and_how_many_O_each_has)": "In at 2.20 Å (5 O)", "Bader_charge_e": -1.3}], "hydrogen": [{"nearest_O_Å": 1.004, "next_O_Å": 1.63, "between_those_O_Å": 2.6, "nearest_O's_metals": "In at 2.20 Å (5 O)", "other_H_Å": 1.654, "Bader_charge_e": 0.63}, {"nearest_O_Å": 1.018, "next_O_Å": 1.51, "between_those_O_Å": 2.51, "nearest_O's_metals": "In at 2.20 Å (5 O)", "other_H_Å": 1.654, "Bader_charge_e": 0.63}], "from_the_chosen_site_Å": 2.57, "film's_change": {"furthest_move": "O by 0.49 Å"}, "atoms_within_3.5_Å_xyz": "O 0.00 0.00 0.00; H 0.01 0.89 0.47; H -0.04 0.15 -1.01; In -1.35 -1.49 0.89; O -0.05 0.02 -2.51; O 0.32 2.02 1.61; O -0.50 -0.73 2.63; In 1.23 0.34 2.62; O -3.03 -0.02 -0.60; In 1.66 -1.38 -2.31; O 2.74 -0.64 1.53; O -2.00 -2.33 -1.00; O 0.95 -2.89 -1.09; O 2.54 0.56 -2.04; In -1.97 -0.77 -2.60; O 0.71 3.12 -1.39", "its_own_atoms'_wavenumbers_cm⁻¹": [2927, 2646, 1626, 1081, 941, 919, 395, 298, 182], "formation_energy_eV": {"r²SCAN": -0.94, "HSE06": -0.63, "DD-PBE0": -0.64, "HISS": -0.69, "HSE06, relaxed": -0.66}, "to_add_for_a_free_energy_eV": {"against": "0.01 bar of H₂O", "100 °C": 0.84}}}], "two_hydroxyls_over_the_whole_molecule_eV": {"r²SCAN": -0.69, "HSE06": -0.6, "DD-PBE0": -0.61, "HISS": -0.6, "HSE06, relaxed": -0.6}, "note_on_the_runs": "A run of rough relaxations has up to four, with the time of all and the steps of the longest.", "run_times": ["rough r²SCAN relaxations of a search, in our DFT code, 46 runs (180 to 183 atoms): 91 to 3,428 s each on 4 vCPUs (AMD EPYC, Intel Xeon).", "relaxations with a learned potential, and not DFT (183 atoms): 8 s on one shared H100.", "r²SCAN relaxation and single point, in our DFT code, 2 runs (183 atoms): 285 to 532 s each on 8 vCPUs (AMD EPYC, Intel Xeon).", "single points in HSE06, DD-PBE0, HISS, with the search for lower states, in our DFT code, 2 runs (183 atoms): 51 to 60 s each on one H100.", "HSE06 relaxation and single point, in our DFT code, 3 runs (180 to 183 atoms): 21 to 30 s each on one H100.", "r²SCAN force constants by finite differences, in our DFT code, 3 runs (180 to 183 atoms): 760 to 1,370 s each on 8 vCPUs (AMD EPYC, Intel Xeon).", "the molecule H₂O in each method, with its modes, in our DFT code (3 atoms): 138 s on 8 vCPUs (AMD EPYC).", "rough r²SCAN relaxations of a search, in our DFT code (180 atoms): 52 s on 8 vCPUs (AMD EPYC).", "r²SCAN relaxation and single point, in our DFT code (180 atoms): 17 s on one H200.", "single points in HSE06, DD-PBE0, HISS, with the search for lower states, in our DFT code (180 atoms): 46 s on one H200.", "single points in r²SCAN, HSE06, DD-PBE0, HISS, with the search for lower states, in our DFT code (180 atoms): 144 s on one H200.", "single points in HSE06, with the search for lower states, in our DFT code (180 atoms): 45 s on one H200."]}